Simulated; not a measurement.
{"formula": "Fr5NpO6", "space_group": "C2/m", "property": "refractive index and optical absorption", "method": {"name": "r²SCAN with spin–orbit coupling, by independent particles, with the shift that would give HSE06's gap without the coupling, and without excitons, local fields or phonons", "program": "dft", "known_error": "In our tests it missed 15 measured gaps of compounds of Tl, Pb or Bi by 0.4 eV on average, mostly too low, and eight refractive indices were 4% too high."}, "notes": ["Each transition is smeared by 0.1 eV, which limits how well an onset is placed.", "The remaining notes are on the crystal's structure and ground state.", "Nearly all the compounds of Fr from which the hull is built are copies of like elements' compounds, so a missing competing phase is likelier than usual.", "Where empty 5f levels set the gap, that in r²SCAN+rVV10 can be far narrower than a hybrid functional's, and we haven't tested it against measurement.", "With spin–orbit coupling a gap in r²SCAN+rVV10 is usually too narrow, so it needn't be nearer the real one than the gap without."], "caution": "Some of these results are doubtful; see the notes after them.", "structure": {"cell": {"a": 7.2, "b": 12.464, "c": 6.943, "beta": 109.47}, "sites": [["Fr", "2a", 0, 0, 0], ["Fr", "4g", 0, 0.3329, 0], ["Fr", "4h", 0, 0.1665, 0.5], ["Np", "2d", 0, 0.5, 0.5], ["O", "4i", 0.3337, 0, 0.6896], ["O", "8j", 0.1744, 0.3861, 0.6781]], "relaxed_in": "r²SCAN+rVV10", "starting_structure": "a guess, made by putting other elements into another crystal's structure, with its cell estimated from like compounds, by learned potentials and a fit to DFT's volumes"}, "values": {"refractive_index_at_long_wavelengths": 1.92, "electronic_permittivity": 3.67, "refractive_index_at_589_nm": 1.96, "refractive_index_at_589_nm_by_polarisation": {"along a": 1.95, "along b": 1.96, "perpendicular to the ab plane": 1.98}, "birefringence_at_long_wavelengths": 0.027, "birefringence_at_589_nm": 0.03, "abbe_number": 25, "onset_of_direct_absorption_at_1_per_μm_eV": 3.43, "onset_above_band_gap_eV": 0.54, "onset_of_direct_absorption_at_10_per_μm_eV": 4.58, "direct_absorption_at_589_nm_per_μm": 0, "efficiency_of_an_ideal_solar_cell_0.5_μm_thick_by_direct_absorption_percent": 2.7}, "ground_state": {"method": "r²SCAN+rVV10", "program": "dft", "energy_above_hull_meV_per_atom": 0, "magnetic_order": "none"}, "notes_on_the_results": {"notes": ["Every transition is moved up by 1.69 eV, which without the coupling would make the least direct gap 3.20 eV, as in HSE06. The coupling narrows r²SCAN's least direct gap by 0.29 eV, to 1.22 eV, which the shift makes 2.91 eV. It narrows r²SCAN's band gap by 0.31 eV, and the same change turns the 3.19 eV in HSE06 into 2.89 eV.", "Direct absorption that is under 1 per μm, but can still matter in a thick piece, begins at the least direct gap of 2.91 eV.", "Some polarisation reaches 1 per μm at 3.01 eV, but from 3.16 to 3.42 eV none does, and only at 3.43 eV do they all. The first polarisation lies at 52° from a and the last at 20° from c, 77° apart. In between, the strongest absorption falls back to 0.15 per μm, at 3.32 eV.", "Up to 10 eV, the mean ε₂, smoothed by 0.1 eV, has peaks of 0.48 at 3.6 eV, 3.3 at 4.8 eV, 3.4 at 7.1 eV and 3.4 at 8.6 eV.", "Sunlight (AM1.5G) offers 2.5 mA/cm² above the band gap of 2.89 eV, of which a film 500 nm thick on a mirror, with no reflection at its front, absorbs 1.1. With only the radiative loss of a perfect absorber with that gap, a film's efficiency would be 2.7%. That is as uncertain as the absorption near the edge.", "Without the coupling, by the same functional and shift, absorption would reach 1 per μm at 4.19 eV, which is 1.00 eV above its band gap of 3.19 eV; the index at 589 nm would be 1.96; the Abbe number would be 27.7; a film's efficiency would be 0.2%.", "With an empty 5f shell, the real absorption can begin far under HSE06's gap. UO₃'s begins about 1 eV under it (Wei et al., Chem. Sci. 16, 6744, 2025), and uranyl salts absorb from 2.5 eV (Skrodzki et al., Sci. Rep. 8, 11629, 2018), though our HSE06 gives UO₂F₂ a gap of 5.0 eV. The shift exceeds the unshifted direct gap with the coupling, so the strength of the absorption near the edge is uncertain. r²SCAN misplaces the f levels of Np, so the transitions from or to them are unreliable.", "A weaker band lies below the main absorption, and the onset at 1 per μm may be either's."]}, "run_times": {"this_property": ["r²SCAN single point, 2 runs (12 atoms): 15 s (36 k-points) and 59 s (135 k-points) on 4 vCPUs (Intel Xeon).", "r²SCAN single point with band energies, 2 runs (12 atoms, 36 k-points): 12 s (bands at 58 k-points) and 15 s (bands at 85 k-points) on 16 vCPUs (Intel Xeon).", "HSE06 single point with band energies (12 atoms, 36 k-points, bands at 4 k-points): 11 min on 32 vCPUs (Intel Xeon).", "r²SCAN+SOC single point with band energies (12 atoms, 36 k-points, with a search for the band edges over many further k-points): 2.7 min on 16 vCPUs (AMD EPYC).", "r²SCAN+SOC single point with independent-particle optics (12 atoms, 36 k-points, 972-point k-mesh for the optics, 134 empty bands): 30 min on 32 vCPUs (Intel Xeon).", "r²SCAN single point with independent-particle optics (12 atoms, 36 k-points, 972-point k-mesh for the optics, 67 empty bands): 5.9 min on 16 vCPUs (Intel Xeon).", "r²SCAN single point with independent-particle optics (12 atoms, 4×4×4 k-mesh, 67 empty bands, k·p interpolation between the k-points): 17 min on 4 vCPUs (Intel Xeon).", "Together these used 26 vCPU-hours."]}}